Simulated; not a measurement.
{"formula": "Sn3As2S6", "space_group": "P-3", "property": "Seebeck coefficient against doping and temperature", "of": {"carriers": "holes"}, "method": {"name": "Boltzmann equation at a constant relaxation time, on HSE06's bands with spin–orbit coupling, as our own script fitted them to its levels and r²SCAN's", "program": "The DFT code and BoltzTraP2 26.3.1", "known_error": "In our tests on 16 doped crystals with gaps under 1 eV in r²SCAN, it missed 66 measured coefficients by 20 μV/K in the median, and nine in ten by under 70."}, "notes": ["BoltzTraP2 interpolated the bands from 499 k-points that symmetry leaves distinct, and misses further points near the edges by about 3 meV.", "Each mass is that of one parabolic band with as many holes and the same conductivity or Seebeck coefficient. Those are of the holes alone, and count the undoped crystal's own among them.", "The values without an axis are for grains of all orientations side by side.", "While one sign of carrier conducts, the coefficient depends on how the relaxation time changes with energy, and not on its length. The second set of values has scattering in proportion to the density of states, which in doped crystals missed measurements by more, nearly always falling short, and sometimes had the wrong sign.", "The highest power factor is sought among the dopings of 10¹⁷ to 10²¹ per cm³ that give the coefficient the carriers' own sign, and leave the Fermi level within 0.5 eV of the gap.", "Doping only moves the Fermi level in the static crystal's bands, which is crude at 10²¹ per cm³. Phonon drag and polarons are left out, and whether the crystal can be so doped or so heated isn't calculated."], "caution": "Some of these results are doubtful; see the notes after them.", "values": {"net_doping_per_cm3": [1e+18, 1e+19, 1e+20, 1e+21], "seebeck_coefficient_microvolt_per_K": {"300 K": [314, 136, 38, null], "600 K": [405, 216, 75, null], "900 K": [296, 266, 108, null]}, "seebeck_coefficient_with_scattering_by_density_of_states_microvolt_per_K": {"300 K": [264, 96, 17, null], "600 K": [351, 165, 37, null], "900 K": [366, 211, 58, null]}, "seebeck_coefficient_by_axis_microvolt_per_K": {"a": {"300 K": [313, 135, 37, null], "600 K": [403, 214, 73, null], "900 K": [302, 263, 106, null]}, "c": {"300 K": [317, 139, 40, null], "600 K": [409, 220, 79, null], "900 K": [283, 270, 114, null]}}, "conductivity_over_relaxation_time_1e18_per_ohm_m_s": {"300 K": [0.11, 1.1, 8.9, null], "600 K": [0.1, 1.0, 8.7, null], "900 K": [0.16, 0.96, 8.4, null]}, "conductivity_over_relaxation_time_by_axis_1e18_per_ohm_m_s": {"a": {"300 K": [0.12, 1.1, 9.1, null], "600 K": [0.11, 1.1, 8.9, null], "900 K": [0.17, 1.0, 8.6, null]}, "c": {"300 K": [0.096, 0.95, 8.4, null], "600 K": [0.093, 0.91, 8.2, null], "900 K": [0.15, 0.88, 8.1, null]}}, "undoped_seebeck_coefficient_microvolt_per_K": {"600 K": 214, "900 K": 142}, "undoped_seebeck_coefficient_with_scattering_by_density_of_states_microvolt_per_K": {"600 K": 617, "900 K": 407}, "undoped_seebeck_coefficient_by_axis_microvolt_per_K": {"a": {"600 K": 240, "900 K": 156}, "c": {"600 K": 157, "900 K": 110}}, "undoped_conductivity_over_relaxation_time_1e18_per_ohm_m_s": {"600 K": 0.0054, "900 K": 0.11}, "undoped_conductivity_over_relaxation_time_by_axis_1e18_per_ohm_m_s": {"a": {"600 K": 0.0056, "900 K": 0.11}, "c": {"600 K": 0.0051, "900 K": 0.11}}, "undoped_carriers_of_each_sign_per_cm3": {"600 K": 3.8e+16, "900 K": 8.5e+17}, "fermi_level_below_the_valence_band_top_eV": {"300 K": [-0.03, 0.06, 0.28, null], "600 K": [-0.11, 0.02, 0.27, null], "900 K": [-0.19, -0.03, 0.25, null]}, "conductivity_mass_in_electron_masses": {"300 K": [0.26, 0.26, 0.32, null], "600 K": [0.27, 0.28, 0.32, null], "900 K": [0.29, 0.3, 0.34, null]}, "seebeck_mass_in_electron_masses": {"300 K": [0.25, 0.25, 0.28, null], "600 K": [0.25, 0.26, 0.28, null], "900 K": [0.26, 0.26, 0.29, null]}, "highest_power_factor_over_relaxation_time_1e10_W_per_m_K2_s": {"300 K": 2.0, "600 K": 5.5, "900 K": 10}, "doping_at_that_power_factor_per_cm3": {"300 K": 1e+19, "600 K": 3e+19, "900 K": 7e+19}, "seebeck_coefficient_at_that_power_factor_microvolt_per_K": {"300 K": 136, "600 K": 132, "900 K": 132}, "gap_of_these_bands_eV": 0.76}, "structure": {"cell": {"a": 6.926, "c": 6.605}, "sites": [["Sn", "1a", 0, 0, 0], ["Sn", "2d", "1/3", "2/3", 0.4071], ["As", "2d", "1/3", "2/3", 0.9042], ["S", "6g", 0.0921, 0.3578, 0.7272]], "relaxed_in": "r²SCAN+rVV10", "starting_structure": "a calculated one from the Alexandria database"}, "ground_state": {"method": "r²SCAN+rVV10", "program": "dft", "energy_above_hull_meV_per_atom": 156, "magnetic_order": "none"}, "notes_on_the_results": {"notes": ["The bands are r²SCAN's, corrected by a fit to HSE06's own levels at 36 k-points. Near the edges the fit misses a point that is left out of it by about 3 meV, on average.", "The bands have a gap of 0.76 eV, against a gap of 0.48 eV in r²SCAN with spin–orbit coupling. HSE06 was made self-consistent on a thin k-mesh, which can widen a narrow gap by about 0.05 eV.", "Within 0.3 eV of their top, the valence bands have maxima at Γ (one valley).", "The undoped crystal's own electrons and holes change the coefficient by 10 μV/K or more up to 10¹⁸ per cm³ at 900 K, and the second set's often at heavier doping and lower temperature too. Those values hang on the gap, and on giving electrons and holes the same relaxation time.", "The undoped values hang on the gap, and the coefficient above all on the assumption that electrons and holes have the same relaxation time. At 600 K they hold only for a perfect crystal, since a real one's defects can outnumber so few carriers. At 300 K the gap is too wide for the sums to give them.", "A null Seebeck coefficient at one doping is where the Fermi level would lie over 0.5 eV beyond the gap, which wasn't calculated.", "The remaining notes are on the crystal's structure and ground state.", "In r²SCAN+rVV10, a gap as narrow as this crystal's is often half the real one, or less."]}, "run_times": {"this_property": ["r²SCAN single point, 2 runs (11 atoms): 8 s (4×4×4 k-mesh) and 10 s (150 k-points) on 4 vCPUs (AMD EPYC).", "r²SCAN single point with band energies (11 atoms, 96 k-points, bands at 91 k-points): 8 s on 16 vCPUs (AMD EPYC).", "r²SCAN single point with band energies, 2 runs (11 atoms, 96 k-points): 10 s (bands at 21 k-points) and 15 s (bands at 47 k-points) on 4 vCPUs (AMD EPYC).", "r²SCAN+SOC single point with band energies, 10 runs (11 atoms, 81 k-points): from 9 s (bands at 34 k-points) to 1.8 min (bands at 92 k-points) on 16 vCPUs, summing to 6.2 min.", "Gaussian-process model of a hybrid's correction to the bands, 3 runs: 2 s each on 4 vCPUs (Intel Xeon), summing to 6 s.", "HSE06+SOC single point with band energies, 2 runs (11 atoms, 18 k-points, light settings): 66 s (bands at 12 k-points) and 6.5 min (bands at 18 k-points) on 16 vCPUs.", "BoltzTraP2, band interpolation and Boltzmann transport (11 atoms, 7 bands, 499 irreducible k-points): 14 s on 4 vCPUs (Intel Xeon).", "BoltzTraP2, band interpolation and search for valleys (11 atoms, 7 bands, 499 irreducible k-points): 12 s on 4 vCPUs (Intel Xeon).", "Together these used 3.8 vCPU-hours."]}}